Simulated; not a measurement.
{"series": "Ions by the loss of H from M(NtBu)H, in the gas", "what_changes": "the central atom, M", "about": "These values are gathered from the members' own records, and the series may have further members that aren't given here. A pair of members is compared in the methods that have both. The methods disagree on it if two put it in opposite orders, each by more than any stated margin, and it's otherwise too close to tell if one is within that margin. Signs are counted likewise. A percentage is null where the mean size is within the margin. Agreement between methods doesn't show that they're right.", "quantities": [{"quantity": "the threshold at 0 K of dissociative attachment, with the electron on what is lost, in eV", "methods_and_checks": ["A threshold is the least energy that an electron has to bring for the parts at rest, with no barrier or resonance calculated, and a negative one means that the step gives out energy. Single points in PySCF, in a triple-zeta basis with diffuse functions (quadruple zeta for CCSD(T)), on ωB97X-D3(BJ) structures, with a shared spin–orbit shift and, unless the value is vertical, zero-point energy. A member may never have been made. Each ion has the lowest form that any start reached. Other isomers weren't searched for, and may lie lower. Thresholds of attachment aren't checked against measurements."], "members": [{"member": "e⁻ + Nb(NtBu)H → Nb(NtBu) + H⁻", "ωB97M-V": 2.13, "r²SCAN-D4": 2.09, "B2GP-PLYP-D3(BJ)": 2.3, "CCSD(T)": 2.13}, {"member": "e⁻ + Ta(NtBu)H → Ta(NtBu) + H⁻", "note": "The methods disagree on the spin of Ta(NtBu)H: the triplet is lower in PBE0-D3(BJ), by up to 0.04 eV. The relaxed Ta(NtBu)H is taken as the singlet in every method. In ωB97M-V, Ta(NtBu)H is a mixture of spins (⟨S²⟩ is 0.61, against 0.00 for a pure singlet), and no energy is corrected for that. Its own record has more doubts."}, {"member": "e⁻ + Mo(NtBu)H → Mo(NtBu) + H⁻", "note": "The methods disagree on the spin of Mo(NtBu): the quintet is lower in PBE0-D3(BJ) and r²SCAN-D4, by up to 0.35 eV. The relaxed Mo(NtBu) is taken as the triplet in every method. In the reference determinant of CCSD(T), Mo(NtBu) is a mixture of spins (⟨S²⟩ is 2.23, against 2.00 for a pure triplet), which makes CCSD(T) and B2GP-PLYP-D3(BJ) less sure.", "ωB97M-V": 2.25, "PBE0-D3(BJ)": 2.59, "r²SCAN-D4": 2.69, "B2GP-PLYP-D3(BJ)": 2.4, "CCSD(T)": 2.17}]}, {"quantity": "the threshold at 0 K of dissociative ionisation, in eV", "methods_and_checks": ["A threshold is the least energy that an electron has to bring for the parts at rest, with no barrier or resonance calculated, and a negative one means that the step gives out energy. Single points in PySCF, in a triple-zeta basis with diffuse functions (quadruple zeta for CCSD(T)), on ωB97X-D3(BJ) structures, with a shared spin–orbit shift and, unless the value is vertical, zero-point energy. A member may never have been made. Each ion has the lowest form that any start reached. Other isomers weren't searched for, and may lie lower. The check that follows covers only the members that are marked as within it. On 16 measured thresholds of dissociative ionisation (of halomethanes, three hydrides and three carbonyls), ωB97M-V is off by a mean of 0.25 eV (2.1%), which passes the limit of 3% that was set beforehand, as do its trends."], "members": [{"member": "e⁻ + Nb(NtBu)H → Nb(NtBu)⁺ + H + 2 e⁻", "ωB97M-V": 9.15, "PBE0-D3(BJ)": 9.16, "r²SCAN-D4": 9.24, "B2GP-PLYP-D3(BJ)": 9.2, "CCSD(T)": 9.32}, {"member": "e⁻ + Ta(NtBu)H → Ta(NtBu)⁺ + H + 2 e⁻", "note": "The methods disagree on the spin of Ta(NtBu)H: the triplet is lower in PBE0-D3(BJ), by up to 0.04 eV. The relaxed Ta(NtBu)H is taken as the singlet in every method. The methods disagree on the spin of Ta(NtBu)⁺: the triplet is lower in PBE0-D3(BJ) and r²SCAN-D4, by up to 0.06 eV. The relaxed Ta(NtBu)⁺ is taken as the singlet in every method. Its own record has more doubts.", "ωB97M-V": 9.42, "PBE0-D3(BJ)": 9.35, "r²SCAN-D4": 9.46, "B2GP-PLYP-D3(BJ)": 9.22, "CCSD(T)": 9.43}, {"member": "e⁻ + Mo(NtBu)H → Mo(NtBu)⁺ + H + 2 e⁻", "note": "In the reference determinant of B2GP-PLYP-D3(BJ), Mo(NtBu)⁺ is a mixture of spins (⟨S²⟩ is 4.16, against 3.75 for a pure quartet), which makes B2GP-PLYP-D3(BJ) less sure.", "ωB97M-V": 9.0, "PBE0-D3(BJ)": 8.83, "r²SCAN-D4": 8.89, "B2GP-PLYP-D3(BJ)": 8.92, "CCSD(T)": 8.94}], "agreement": {"margin": 0.05, "all methods": {"on_each_member's_sign": {"agree": 3, "disagree": 0}, "on_each_pair's_order": {"agree": 2, "disagree": 0, "too_close_to_tell": 1}}, "PBE0-D3(BJ) against ωB97M-V": {"on_each_member's_sign": {"agree": 3, "disagree": 0}, "on_each_pair's_order": {"agree": 3, "disagree": 0}, "mean_difference": -0.0767, "mean_absolute_difference_as_percent_of_the_mean_size": 0.9, "mean_absolute_difference_in_changes_between_members_as_percent_of_their_mean_size": 42.9}, "r²SCAN-D4 against ωB97M-V": {"on_each_member's_sign": {"agree": 3, "disagree": 0}, "on_each_pair's_order": {"agree": 3, "disagree": 0}, "mean_difference": 0.00667, "mean_absolute_difference_as_percent_of_the_mean_size": 0.9, "mean_absolute_difference_in_changes_between_members_as_percent_of_their_mean_size": 47.6}, "B2GP-PLYP-D3(BJ) against ωB97M-V": {"on_each_member's_sign": {"agree": 3, "disagree": 0}, "on_each_pair's_order": {"agree": 2, "disagree": 0, "too_close_to_tell": 1}, "mean_difference": -0.0767, "mean_absolute_difference_as_percent_of_the_mean_size": 1.2, "mean_absolute_difference_in_changes_between_members_as_percent_of_their_mean_size": 59.5}, "CCSD(T) against ωB97M-V": {"on_each_member's_sign": {"agree": 3, "disagree": 0}, "on_each_pair's_order": {"agree": 3, "disagree": 0}, "mean_difference": 0.04, "mean_absolute_difference_as_percent_of_the_mean_size": 0.9, "mean_absolute_difference_in_changes_between_members_as_percent_of_their_mean_size": 54.8}}}, {"quantity": "the threshold at 0 K of dissociative attachment, with the electron on what remains, in eV", "methods_and_checks": ["A threshold is the least energy that an electron has to bring for the parts at rest, with no barrier or resonance calculated, and a negative one means that the step gives out energy. Single points in PySCF, in a triple-zeta basis with diffuse functions (quadruple zeta for CCSD(T)), on ωB97X-D3(BJ) structures, with a shared spin–orbit shift and, unless the value is vertical, zero-point energy. A member may never have been made. Each ion has the lowest form that any start reached. Other isomers weren't searched for, and may lie lower. Thresholds of attachment aren't checked against measurements."], "members": [{"member": "e⁻ + Nb(NtBu)H → Nb(NtBu)⁻ + H", "note": "In the reference determinant of CCSD(T), Nb(NtBu)⁻ is a mixture of spins (⟨S²⟩ is 2.29, against 2.00 for a pure triplet), which makes CCSD(T) and B2GP-PLYP-D3(BJ) less sure.", "ωB97M-V": 1.97, "PBE0-D3(BJ)": 1.98, "r²SCAN-D4": 2.07, "CCSD(T)": 1.79}, {"member": "e⁻ + Ta(NtBu)H → Ta(NtBu)⁻ + H", "note": "The methods disagree on the spin of Ta(NtBu)H: the triplet is lower in PBE0-D3(BJ), by up to 0.04 eV. The relaxed Ta(NtBu)H is taken as the singlet in every method. In ωB97M-V, Ta(NtBu)H is a mixture of spins (⟨S²⟩ is 0.61, against 0.00 for a pure singlet), and no energy is corrected for that. Its own record has more doubts."}, {"member": "e⁻ + Mo(NtBu)H → Mo(NtBu)⁻ + H", "note": "In the reference determinant of B2GP-PLYP-D3(BJ), Mo(NtBu)⁻ is a mixture of spins (⟨S²⟩ is 4.26, against 3.75 for a pure quartet), which makes B2GP-PLYP-D3(BJ) less sure.", "PBE0-D3(BJ)": 2.32, "r²SCAN-D4": 2.35, "B2GP-PLYP-D3(BJ)": 2.29, "CCSD(T)": 2.13}]}]}